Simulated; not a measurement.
{"formula": "Ir4InSn6", "space_group": "I-42m", "property": "Mössbauer parameters", "of": {"nucleus": "193Ir"}, "method": {"name": "r²SCAN", "program": "dft", "known_error": "These runs use's own PAW data, which differ from the ground state's."}, "notes": ["Spin–orbit coupling is left out, which can move the gradients at and beside Ir, In and Sn. In our tests it moved some heavy elements' by next to nothing, and Bi's in Bi₂Se₃ by over half.", "Where the asymmetry is near 1, the signs and Vzz's axis say little."], "structure": {"cell": {"a": 6.956, "c": 9.723}, "sites": [["Ir", "8i", 0.1907, 0.1907, 0.4231], ["In", "2a", 0, 0, 0], ["Sn", "4c", 0, 0.5, 0], ["Sn", "8i", 0.1559, 0.1559, 0.7056]], "relaxed_in": "r²SCAN", "starting_structure": "a calculated one from the Alexandria database"}, "values": {"sites": {"Ir": {"isomer_shift_mm_per_s": -0.77, "quadrupole_splitting_mm_per_s": -0.77, "Vzz_1e21_V_per_m2": -4.42, "asymmetry": 0.92, "Vzz_axis": "along c (towards a neighbouring Sn)"}}}, "ground_state": {"method": "r²SCAN", "program": "dft", "energy_above_hull_meV_per_atom": 80, "magnetic_order": "none"}, "notes_on_the_results": {"notes": ["The parameters are for atoms at rest. Velocities are for the γ ray of 73 keV. The splitting has the sign of eQVzz, for the ground level's tabulated quadrupole moment Q of +751 mb (Stone, IAEA, INDC(NDS)-0833, 2021).", "By Löwdin's projections in the DFT code, Ir's d orbitals hold 8.23 electrons, and dxy + dx²−y² − (dxz + dyz)/2 − dz² is +0.03, with z along the axis of Vzz. These counts move charge from anions to cations, so they compare only between sites with like neighbours, and to about 0.03 electron. A positive imbalance makes Vzz more positive, but uneven p orbitals, which aren't counted, often outweigh it.", "The isomer shift is against Ir metal, from the density at the nucleus by a straight line that is fitted to the measured shifts of 7 sites. So few sites make the known error itself unsure, and five of them are complex ions, which we calculated in salts of our own choice."]}, "run_times": {"this_property": ["r²SCAN single point with electric field gradients (11 atoms, 9×9×9 k-mesh): 1.9 min on 4 vCPUs (Intel Xeon).", "r²SCAN single point with electric field gradients on a coarser k-mesh as a check (11 atoms, 7×7×7 k-mesh): 30 s on 4 vCPUs (Intel Xeon).", "r²SCAN single point (11 atoms, 7×7×7 k-mesh): 42 s on 4 vCPUs (Intel Xeon).", "Together these used 12 vCPU-minutes."]}}